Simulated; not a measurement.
{"formula": "PbCrAsO6", "space_group": "P312", "property": "Bader charges", "method": {"name": "r²SCAN+U (U = 1 eV on Cr), with Bader's analysis of the density", "program": "our DFT code", "known_error": "In our tests on over 100 crystals, our DFT code's and VASP's mean charges of an element differed by 0.01 e in the median, and by about 0.3 e at most, in perchlorates, where our DFT code's match a calculation with all the electrons."}, "notes": ["A Bader charge is not an oxidation state: in a salt it's usually smaller, and in an alloy it also counts how the atoms share the space.", "Our own script averages the atoms' charges, and gives any maximum of the density on a bond between two like atoms of a non-metal or metalloid to those atoms.", "The values leave out spin–orbit coupling.", "The remaining notes are on the crystal's structure and ground state.", "r²SCAN+U can choose the wrong magnetic order, or give one to a crystal that really has none."], "caution": "The crystal's structure or ground state is in some doubt; see the notes after the results.", "values": {"mean_charges_e": {"Pb": 1.61, "Cr": 2.17, "As": 2.86, "O": -1.11}, "mean_basin_volumes_Å3": {"Pb": 20.7, "Cr": 6.4, "As": 5.9, "O": 13.2}}, "structure": {"cell": {"a": 4.949, "c": 5.279}, "sites": [["Pb", "1a", 0, 0, 0], ["Cr", "1d", "1/3", "2/3", 0.5], ["As", "1f", "2/3", "1/3", 0.5], ["O", "6l", 0.397, 0.0044, 0.6986]], "relaxed_in": "r²SCAN+U (U = 1 eV on Cr)", "starting_structure": "a calculated one from the Alexandria database"}, "ground_state": {"method": "r²SCAN+U", "program": "our DFT code", "energy_above_hull_meV_per_atom": 93, "magnetic_order": "antiferromagnetic"}, "notes_on_the_results": {"notes": ["The remaining notes are on the crystal's structure and ground state.", "Started from a learned potential's guess instead, DFT relaxes the crystal into another form, with space group P312 and 10.98 Å³ per atom, which is 25 meV per atom lower, and which the energy above the hull doesn't count.", "In our tests on oxides of tetravalent or pentavalent Cr, so narrow a gap in r²SCAN with a U was typically a quarter of HSE06's. So it may be several times too narrow, though the only one that we could set against measurement was too wide."]}, "run_times": {"this_property": ["Our DFT code, r²SCAN+U single point with Bader charges (18 atoms, 500 k-points, spin-polarised): 32 s on 16 vCPUs (Intel Xeon)."]}}